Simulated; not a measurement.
{"formula": "Ba6Au2As", "space_group": "Pnnm", "property": "Bader charges", "method": {"name": "r²SCAN, with Bader's analysis of the density", "program": "our DFT code", "known_error": "In our tests on over 100 crystals, our DFT code's and VASP's mean charges of an element differed by 0.01 e in the median, and by about 0.3 e at most, in perchlorates, where our DFT code's match a calculation with all the electrons."}, "notes": ["A Bader charge is not an oxidation state: in a salt it's usually smaller, and in an alloy it also counts how the atoms share the space.", "Our own script averages the atoms' charges, and gives any maximum of the density on a bond between two like atoms of a non-metal or metalloid to those atoms.", "Electrons between the atoms, as in an electride, count as an atom's unless the density has a maximum there.", "The values leave out spin–orbit coupling."], "structure": {"cell": {"a": 7.777, "b": 8.265, "c": 13.979}, "sites": [["Ba", "4g", 0.2253, 0.1682, 0], ["Ba", "8h", 0.2356, 0.6662, 0.1642], ["Au", "4e", 0, 0, 0.176], ["As", "2c", 0, 0.5, 0]], "relaxed_in": "r²SCAN", "starting_structure": "a calculated one from the Alexandria database"}, "values": {"mean_charges_e": {"Ba": 0.93, "Au": -1.82, "As": -1.97}, "mean_basin_volumes_Å3": {"Ba": 47.2, "Au": 58.2, "As": 50.0}}, "ground_state": {"method": "r²SCAN", "program": "our DFT code", "energy_above_hull_meV_per_atom": 55, "magnetic_order": "none"}, "run_times": {"this_property": ["Our DFT code, r²SCAN single point with Bader charges (18 atoms, 108 k-points): 52 s on 16 vCPUs (Intel Xeon)."]}}